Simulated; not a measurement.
{"formula": "C20H25NO4", "space_group": "P1", "property": "orbital make-up of the electronic states", "method": {"name": "r²SCAN+rVV10, with Löwdin's projections of the states", "program": "our DFT code", "known_error": "In our tests on 61 crystals, our DFT code and VASP agreed within 0.05 eV on a centre and 1 point on a share nine times in ten, but another choice of orbitals often changes a share by 10 to 60% of itself, and typically moves a centre by 0.1 eV, or by 0.3 for an early metal's d and 0.7 for a metal's p."}, "notes": ["Our DFT code projects the states on free atoms' orbitals, made orthogonal by Löwdin's method, and our own script averages over energy, so counts and shares are approximate.", "A shell's centre is the mean energy of the middle 80% of its filled states, over all its element's atoms, and its marks are the means around their 10% and 90% points. Its count includes its share of the bonds, so a formally empty shell has one too.", "What a shell has below the lowest energy that is counted, as in the 2s bands of N, O and F, is left out, so its count can be short.", "Energies are from the valence-band top, and states are counted down to −12 eV. A shell may have gaps between its marks, so its centre is a mean and needn't be a level. Weight in a distant band can pull a mark far out, and the centre too.", "The shares of the highest filled and the lowest empty state are means over any states that are degenerate with them. Those within 0.3 eV can differ, since a flatter band nearby can outweigh that state.", "The rest of the states lies in shells that aren't named, such as most elements' outer s, or in no orbital, as between the atoms.", "The remaining notes are on the crystal's structure and ground state.", "In a crystal of molecules, the gap in r²SCAN+rVV10 was typically 35 to 45% narrower than by G₀W₀ in our tests."], "structure": {"cell": {"a": 6.197, "b": 6.277, "c": 11.754, "alpha": 100.54, "beta": 97.39, "gamma": 92.37}, "sites": [["C", "1a", 0, 0, 0], ["C", "1a", 0.0142, 0.1243, 0.8036], ["C", "1a", 0.0283, 0.3862, 0.6881], ["C", "1a", 0.0513, 0.1873, 0.9376], ["C", "1a", 0.087, 0.5668, 0.6334], ["C", "1a", 0.1478, 0.2942, 0.7678], ["C", "1a", 0.1677, 0.8291, 0.9929], ["C", "1a", 0.2062, 0.9225, 0.5357], ["C", "1a", 0.2515, 0.3469, 0.3423], ["C", "1a", 0.3048, 0.6502, 0.6496], ["C", "1a", 0.3533, 0.3372, 0.8495], ["C", "1a", 0.3629, 0.8271, 0.6022], ["C", "1a", 0.4116, 0.3514, 0.0574], ["C", "1a", 0.4247, 0.3956, 0.2686], ["C", "1a", 0.4908, 0.6375, 0.2938], ["C", "1a", 0.6174, 0.2565, 0.2851], ["C", "1a", 0.7715, 0.8963, 0.9506], ["C", "1a", 0.8073, 0.2741, 0.6693], ["C", "1a", 0.9305, 0.6637, 0.5658], ["C", "1a", 0.9907, 0.8391, 0.517], ["H", "1a", -0.0009, 0.0721, 0.0918], ["H", "1a", 0.0688, 0.9615, 0.775], ["H", "1a", 0.1159, 0.6962, 0.0338], ["H", "1a", 0.114, 0.4476, 0.3306], ["H", "1a", 0.1824, 0.7601, 0.9019], ["H", "1a", 0.1919, 0.1763, 0.3176], ["H", "1a", 0.254, 0.0613, 0.4998], ["H", "1a", 0.3291, 0.8941, 0.0368], ["H", "1a", 0.3211, 0.381, 0.4343], ["H", "1a", 0.3512, 0.728, 0.2685], ["H", "1a", 0.4152, 0.5072, 0.87], ["H", "1a", 0.4299, 0.5724, 0.6969], ["H", "1a", 0.4835, 0.2402, 0.8172], ["H", "1a", 0.5307, 0.892, 0.6172], ["H", "1a", 0.54, 0.6904, 0.3876], ["H", "1a", 0.5626, 0.0845, 0.2617], ["H", "1a", 0.6244, 0.6744, 0.2473], ["H", "1a", 0.6889, 0.291, 0.377], ["H", "1a", 0.6506, 0.0181, 0.9509], ["H", "1a", 0.7412, 0.29, 0.2318], ["H", "1a", 0.7241, 0.779, 0.0025], ["H", "1a", 0.7661, 0.8091, 0.8604], ["H", "1a", 0.7623, 0.6004, 0.5523], ["H", "1a", 0.8676, 0.9123, 0.465], ["H", "1a", 0.9469, 0.3197, 0.9642], ["O", "1a", 0.3088, 0.3306, 0.1486], ["O", "1a", 0.596, 0.4326, 0.0619], ["O", "1a", 0.646, 0.2936, 0.6034], ["O", "1a", 0.8003, 0.1323, 0.7451], ["N", "1a", 0.2842, 0.2694, 0.9541]], "relaxed_in": "r²SCAN+rVV10", "starting_structure": "a measured one from the Crystallography Open Database"}, "values": {"filled_shells": {"C 2p": {"electrons_per_atom": 2.8, "centre_eV": -4.66, "lower_mark_eV": -8.8, "upper_mark_eV": -1.7}, "H 1s": {"electrons_per_atom": 0.7, "centre_eV": -4.79, "lower_mark_eV": -9.4, "upper_mark_eV": -2.4}, "O 2p": {"electrons_per_atom": 4.5, "centre_eV": -3.81, "lower_mark_eV": -8.3, "upper_mark_eV": -0.9}, "N 2p": {"electrons_per_atom": 3.5, "centre_eV": -4.41, "lower_mark_eV": -9.8, "upper_mark_eV": -0.3}}, "shares_within_0.3_eV_of_the_valence_band_top_percent": {"C 2p": 57, "N 2p": 23, "O 2p": 11, "H 1s": 8, "the rest": 2}, "shares_within_0.3_eV_of_the_conduction_band_bottom_percent": {"C 2p": 79, "O 2p": 10, "H 1s": 6, "N 2p": 1, "the rest": 4}, "shares_of_the_highest_filled_state_percent": {"C 2p": 87, "O 2p": 5, "H 1s": 4, "N 2p": 3, "the rest": 1}, "shares_of_the_lowest_empty_state_percent": {"C 2p": 80, "O 2p": 10, "H 1s": 6, "N 2p": 1, "the rest": 4}}, "ground_state": {"method": "r²SCAN+rVV10", "program": "our DFT code", "energy_above_hull_meV_per_atom": 150, "magnetic_order": "none"}, "notes_on_the_results": {"notes": ["The remaining notes are on the crystal's structure and ground state.", "Its volume ends 5% smaller than in the measured structure from which it began. The calculation leaves out thermal and zero-point expansion."]}, "run_times": {"this_property": ["Our DFT code, r²SCAN+rVV10 single point with density of states (50 atoms, 48 k-points, 405-point k-mesh for the density of states): 5.2 min on 16 vCPUs (Intel Xeon)."]}}